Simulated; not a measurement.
{"formula": "NaSbO3", "space_group": "Fd-3m", "property": "relaxed structure and formation energy", "method": {"name": "r²SCAN", "program": "dft", "known_error": "On oxides and halides in our tests, it missed measured formation enthalpies by 0.07 eV per atom and volumes by 1% on average. Its competing phases and elements may have used one too. Put on one zero, their energies agreed within 0.13 meV per atom in nine of ten, but about one magnetic run in fifty ended in another state."}, "notes": ["A learned potential took the relaxation's first steps, and DFT finished it. No distortion of lower symmetry was looked for, except any that an order of spins or orbitals brings, so the crystal may be unstable against one.", "The values with spin–orbit coupling rest on a further run, with no atom moved. All the others leave it out.", "The hull is built from a list of measured and predicted phases of these elements, in the same method. Most of those were relaxed by a learned potential and then loosely by DFT, which in a few left the potential's cell as it was.", "The formation energy is relative to bcc Na, rhombohedral Sb and O₂ molecules.", "A real form can lie above another if it is made at high pressure or temperature. DFT can also misrank two forms, as r²SCAN puts rutile above anatase, and hcp Co above bcc.", "The gap in r²SCAN is typically 20 to 30% too narrow, by our tests."], "values": {"formation_energy_eV_per_atom": -1.749, "energy_above_hull_meV_per_atom": 40, "cohesive_energy_eV_per_atom": 4.18, "band_gap_eV": 2.48, "gap_is_direct": false, "least_direct_gap_eV": 2.69, "density_g_per_cm3": 4.74, "volume_Å3_per_atom": 13.5, "magnetic_order": "none", "formation_energy_with_spin_orbit_eV_per_atom": -1.74, "band_gap_with_spin_orbit_eV": 2.48, "least_direct_gap_with_spin_orbit_eV": 2.69, "dimensions_of_bonding": 3, "is_polar": false, "nearest_neighbours_Å": {"Sb–O": 1.98, "Na–O": 2.54}, "neighbours": {"Na": "6 O at 2.54 Å", "Sb": "6 O at 1.98 Å [SbO₆ octahedron, angles 85 to 95°]", "O": "2 Sb at 1.98 Å (133° apart) and 2 Na at 2.54 Å"}, "shortest_distances_of_other_pairs_Å": {"Na–Na": 3.63, "Na–Sb": 3.63, "Sb–Sb": 3.63}, "lowest_mixture_of_other_formulas": [{"formula": "Na2Sb4O11", "space_group": "R-3c", "share_of_atoms": 0.68, "formation_energy_eV_per_atom": -1.643, "structure_is_from": "the Materials Project"}, {"formula": "Na3SbO4", "space_group": "P2/c", "share_of_atoms": 0.32, "formation_energy_eV_per_atom": -1.829, "structure_is_from": "the Materials Project"}], "energy_above_that_mixture_meV_per_atom": -46}, "measured": ["Measured on NaSbO3 (ilmenite, R-3): band gap 3.6 eV.", "Measured on NaSbO3 (brizziite, R-3): density 4.82 g/cm³ (specific gravity).", "Measured on NaSbO3 (R-3): density 4.8 g/cm³ (powder, commercial grade, about 95% pure).", "Measured: volume 13.27 Å³/atom (diffraction)."], "structure": {"origin_choice": 2, "cell": {"a": 10.261}, "sites": [["Na", "16c", 0, 0, 0], ["Sb", "16d", 0.5, 0.5, 0.5], ["O", "48f", 0.4236, 0.125, 0.125]], "relaxed_in": "r²SCAN", "before_relaxation": {"source": "a calculated one from the Materials Project", "space_group": "Fd-3m", "origin_choice": 2, "cell": {"a": 10.386}, "sites": [["Na", "16c", 0, 0, 0], ["Sb", "16d", 0.5, 0.5, 0.5], ["O", "48f", 0.4221, 0.125, 0.125]]}}, "notes_on_the_results": {"notes": ["Through its 6 O, Na shares edges with 6 Sb, and corners with 6 Na (Na–O–Na 91°). Through its 6 O, Sb shares edges with 6 Na, and corners with 6 Sb (Sb–O–Sb 133°).", "The crystal lies 40 meV per atom above another structure of this formula, a measured one (COD 9005220) in space group R-3. That structure has a formation energy of −1.789 eV per atom and 13.0 Å³ per atom, and is listed with 10 atoms in its primitive cell. On its own mesh of k-points, that structure's gap is 3.6 eV in r²SCAN.", "The relaxed crystal is itself among the listed phases, one from the Materials Project, and the Materials Project or the COD lists a sample in its space group.", "No moments survive from a start with parallel spins.", "The band gap is indirect, from a point near k = (0.69, 0.69, 0) to Γ. The least direct gap lies at Γ. Here k is in the reciprocal axes of the conventional cell."]}, "run_times": {"relaxation_and_ground_state": ["r²SCAN single point, 3 runs (20 atoms): from 7 s (5×5×5 k-mesh) to 14 s (4×4×4 k-mesh, spin-polarised) on 4 vCPUs (AMD EPYC), summing to 28 s.", "r²SCAN relaxation (20 atoms, 4×4×4 k-mesh, 5 steps): 7 s on 4 vCPUs (AMD EPYC).", "r²SCAN single point with band energies, 2 runs (20 atoms, 4×4×4 k-mesh): 11 s (bands at 9 k-points) and 14 s (bands at 21 k-points) on 4 vCPUs (AMD EPYC).", "r²SCAN+SOC single point with band energies (20 atoms, 3×3×3 k-mesh, bands at 9 k-points): 10 s on 16 vCPUs (AMD EPYC).", "Together these used 6.7 vCPU-minutes."]}}